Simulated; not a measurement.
{"series": "A free film of a compound in the phase polar orthorhombic (Pca2₁) with (001) faces, 6 layers of cations thick, in a 1×2 cell, at its crystal's own lattice, with 1 × (F⁻ added on the polarisation's positive face and O replaced by F on its negative one) in the cell", "what_changes": "the compound", "about": "These values are gathered from the members' own records, and the series may have further members that aren't given here. A pair of members is compared in the methods that have both. The methods disagree on it if two put it in opposite orders, each by more than any stated margin, and it's otherwise too close to tell if one is within that margin. Signs are counted likewise. A percentage is null where the mean size is within the margin. Agreement between methods doesn't show that they're right.", "quantities": [{"quantity": "the film's energy over the compound's usual crystal, against free HF and H2O at 0 K, in meV per cation", "methods_and_checks": ["Single points, in VASP unless another code is named, on r²SCAN+rVV10 structures that the learned potential PET-MAD searched, at 0 K with static nuclei. One-shot HSE06 is HSE06's energy and levels on r²SCAN+rVV10's orbitals, without self-consistency. It hasn't been checked against measurements. A search with twice the effort, from another seed, found a lower form, by over 0.02 J/m², in 3 of 34 films with an ending or moved ions that keep their phase. The largest gain was 0.09 J/m², or 8% of their mean surface energy. The records give the forms so found, but a film with no such start may have missed as much."], "members": [{"member": "HfO2", "note": "Its faces have over 11 μC/cm² of uncancelled charge.", "r²SCAN+rVV10": 538.0, "r²SCAN": 481.2, "PBEsol": 456.6, "LDA": 506.1, "one-shot HSE06": 452.5, "HSE06": 451.4}, {"member": "ZrO2", "note": "Its faces have over 11 μC/cm² of uncancelled charge.", "r²SCAN+rVV10": 472.6, "r²SCAN": 419.6, "PBEsol": 403.9, "LDA": 453.5, "one-shot HSE06": 402.3, "HSE06": 401.6}, {"member": "Hf0.5Zr0.5O2", "note": "Its faces have over 11 μC/cm² of uncancelled charge.", "r²SCAN+rVV10": 500.6, "r²SCAN": 446.2, "PBEsol": 427.1, "LDA": 476.2, "one-shot HSE06": 425.0, "HSE06": 424.0}], "agreement": {"margin": 3.0, "all methods": {"on_each_member's_sign": {"agree": 3, "disagree": 0}, "on_each_pair's_order": {"agree": 3, "disagree": 0}}, "r²SCAN against r²SCAN+rVV10": {"on_each_member's_sign": {"agree": 3, "disagree": 0}, "on_each_pair's_order": {"agree": 3, "disagree": 0}, "mean_difference": -54.7, "mean_absolute_difference_as_percent_of_the_mean_size": 10.9, "mean_absolute_difference_in_changes_between_members_as_percent_of_their_mean_size": 5.8}, "PBEsol against r²SCAN+rVV10": {"on_each_member's_sign": {"agree": 3, "disagree": 0}, "on_each_pair's_order": {"agree": 3, "disagree": 0}, "mean_difference": -74.5, "mean_absolute_difference_as_percent_of_the_mean_size": 14.8, "mean_absolute_difference_in_changes_between_members_as_percent_of_their_mean_size": 19.4}, "LDA against r²SCAN+rVV10": {"on_each_member's_sign": {"agree": 3, "disagree": 0}, "on_each_pair's_order": {"agree": 3, "disagree": 0}, "mean_difference": -25.1, "mean_absolute_difference_as_percent_of_the_mean_size": 5.0, "mean_absolute_difference_in_changes_between_members_as_percent_of_their_mean_size": 19.6}, "one-shot HSE06 against r²SCAN+rVV10": {"on_each_member's_sign": {"agree": 3, "disagree": 0}, "on_each_pair's_order": {"agree": 3, "disagree": 0}, "mean_difference": -77.1, "mean_absolute_difference_as_percent_of_the_mean_size": 15.3, "mean_absolute_difference_in_changes_between_members_as_percent_of_their_mean_size": 23.2}, "HSE06 against r²SCAN+rVV10": {"on_each_member's_sign": {"agree": 3, "disagree": 0}, "on_each_pair's_order": {"agree": 3, "disagree": 0}, "mean_difference": -78.1, "mean_absolute_difference_as_percent_of_the_mean_size": 15.5, "mean_absolute_difference_in_changes_between_members_as_percent_of_their_mean_size": 23.9}}}, {"quantity": "the film's gap, in eV", "methods_and_checks": ["Single points, in VASP unless another code is named, on r²SCAN+rVV10 structures that the learned potential PET-MAD searched, at 0 K with static nuclei. One-shot HSE06 is HSE06's energy and levels on r²SCAN+rVV10's orbitals, without self-consistency. The crystals' ionisation energies in HSE06, one-shot or self-consistent, against 9 from photoemission on oxides and GaN: 7% off on average (our mark is 10%), and 3 are too large in size; the changes between them are 71% off (mark 50%), and 24 of 27 go the right way. This missed our marks. A search with twice the effort, from another seed, found a lower form, by over 0.02 J/m², in 3 of 34 films with an ending or moved ions that keep their phase. The largest gain was 0.09 J/m², or 8% of their mean surface energy. The records give the forms so found, but a film with no such start may have missed as much. One-shot gaps are wider than self-consistent ones by 10% in TiO2, 32% in CeO2, and within 5% of them in our other compounds that had both."], "members": [{"member": "HfO2", "note": "Its faces have over 11 μC/cm² of uncancelled charge.", "r²SCAN+rVV10": 4.31, "one-shot HSE06": 5.48, "HSE06": 5.31}, {"member": "ZrO2", "note": "Its faces have over 11 μC/cm² of uncancelled charge.", "r²SCAN+rVV10": 4.03, "one-shot HSE06": 5.23, "HSE06": 5.13}, {"member": "Hf0.5Zr0.5O2", "note": "Its faces have over 11 μC/cm² of uncancelled charge.", "r²SCAN+rVV10": 4.0, "one-shot HSE06": 5.21, "HSE06": 5.14}], "agreement": {"margin": 0.05, "all methods": {"on_each_member's_sign": {"agree": 3, "disagree": 0}, "on_each_pair's_order": {"agree": 2, "disagree": 0, "too_close_to_tell": 1}}, "one-shot HSE06 against r²SCAN+rVV10": {"on_each_member's_sign": {"agree": 3, "disagree": 0}, "on_each_pair's_order": {"agree": 2, "disagree": 0, "too_close_to_tell": 1}, "mean_difference": 1.19, "mean_absolute_difference_as_percent_of_the_mean_size": 29.0, "mean_absolute_difference_in_changes_between_members_as_percent_of_their_mean_size": 12.9}, "HSE06 against r²SCAN+rVV10": {"on_each_member's_sign": {"agree": 3, "disagree": 0}, "on_each_pair's_order": {"agree": 2, "disagree": 0, "too_close_to_tell": 1}, "mean_difference": 1.08, "mean_absolute_difference_as_percent_of_the_mean_size": 26.3, "mean_absolute_difference_in_changes_between_members_as_percent_of_their_mean_size": 45.2}}}, {"quantity": "the vacuum's level beside the polarisation's negative face, over that beside its positive one, in eV", "methods_and_checks": ["Single points, in VASP unless another code is named, on r²SCAN+rVV10 structures that the learned potential PET-MAD searched, at 0 K with static nuclei. One-shot HSE06 is HSE06's energy and levels on r²SCAN+rVV10's orbitals, without self-consistency. It hasn't been checked against measurements. A search with twice the effort, from another seed, found a lower form, by over 0.02 J/m², in 3 of 34 films with an ending or moved ions that keep their phase. The largest gain was 0.09 J/m², or 8% of their mean surface energy. The records give the forms so found, but a film with no such start may have missed as much."], "members": [{"member": "HfO2", "note": "Its faces have over 11 μC/cm² of uncancelled charge.", "r²SCAN+rVV10": -0.44, "r²SCAN": -0.44, "PBEsol": -0.4, "LDA": -0.39}, {"member": "ZrO2", "note": "Its faces have over 11 μC/cm² of uncancelled charge.", "r²SCAN+rVV10": -0.45, "r²SCAN": -0.45, "PBEsol": -0.41, "LDA": -0.41}, {"member": "Hf0.5Zr0.5O2", "note": "Its faces have over 11 μC/cm² of uncancelled charge.", "r²SCAN+rVV10": -0.39, "r²SCAN": -0.39, "PBEsol": -0.36, "LDA": -0.35}], "agreement": {"margin": 0.05, "all methods": {"on_each_member's_sign": {"agree": 3, "disagree": 0}, "on_each_pair's_order": {"agree": 0, "disagree": 0, "too_close_to_tell": 3}}, "r²SCAN against r²SCAN+rVV10": {"on_each_member's_sign": {"agree": 3, "disagree": 0}, "on_each_pair's_order": {"agree": 1, "disagree": 0, "too_close_to_tell": 2}, "mean_difference": 0.0, "mean_absolute_difference_as_percent_of_the_mean_size": 0.0, "mean_absolute_difference_in_changes_between_members_as_percent_of_their_mean_size": null}, "PBEsol against r²SCAN+rVV10": {"on_each_member's_sign": {"agree": 3, "disagree": 0}, "on_each_pair's_order": {"agree": 0, "disagree": 0, "too_close_to_tell": 3}, "mean_difference": 0.0367, "mean_absolute_difference_as_percent_of_the_mean_size": 8.6, "mean_absolute_difference_in_changes_between_members_as_percent_of_their_mean_size": null}, "LDA against r²SCAN+rVV10": {"on_each_member's_sign": {"agree": 3, "disagree": 0}, "on_each_pair's_order": {"agree": 1, "disagree": 0, "too_close_to_tell": 2}, "mean_difference": 0.0433, "mean_absolute_difference_as_percent_of_the_mean_size": 10.2, "mean_absolute_difference_in_changes_between_members_as_percent_of_their_mean_size": null}}}, {"quantity": "the polar shift in the film's middle, as a percentage of the crystal's", "methods_and_checks": ["Single points, in VASP unless another code is named, on r²SCAN+rVV10 structures that the learned potential PET-MAD searched, at 0 K with static nuclei. One-shot HSE06 is HSE06's energy and levels on r²SCAN+rVV10's orbitals, without self-consistency. It hasn't been checked against measurements. A search with twice the effort, from another seed, found a lower form, by over 0.02 J/m², in 3 of 34 films with an ending or moved ions that keep their phase. The largest gain was 0.09 J/m², or 8% of their mean surface energy. The records give the forms so found, but a film with no such start may have missed as much."], "members": [{"member": "HfO2", "note": "Its faces have over 11 μC/cm² of uncancelled charge.", "r²SCAN+rVV10": 59.0}, {"member": "ZrO2", "note": "Its faces have over 11 μC/cm² of uncancelled charge.", "r²SCAN+rVV10": 56.0}, {"member": "Hf0.5Zr0.5O2", "note": "Its faces have over 11 μC/cm² of uncancelled charge.", "r²SCAN+rVV10": 62.0}]}]}